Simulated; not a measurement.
{"property": "XPS core-level shifts at a defect", "host": "wurtzite GaN", "formula": "GaN", "space_group": "P6_3mc", "defect": "B on a site of Ga next to In on a site of Ga", "symbol": "B_Ga–In_Ga(0)", "charge": 0, "series": ["Core-level shifts of B in wurtzite GaN", "Core-level shifts of In in wurtzite GaN", "Core-level shifts of the host's atoms around a guest on a site of Ga next to In on a site of Ga in wurtzite GaN"], "method": "Every value is calculated by DFT, and not measured, in the plane-wave PAW program VASP 6.6.1. The cell has 156 sites, on a lattice from r²SCAN in our DFT code, with one mean-value k-point, a cutoff of 410 eV, a finer grid for the density than usual and the PAW files B_GW, Ga_d_GW, In_d and N. The start is the lowest state of this charge in an earlier search of many sites, shapes and spins, in r²SCAN and HSE06. Its relaxation is in the meta-GGA r²SCAN, as a closed shell. That state's bonds, charges and core levels are used to choose at most three atoms, within 5.5 Å of the defect. On that structure, r²SCAN, the screened hybrid HSE06 and the GGA PBEsol give each one's binding energy as the difference of two total energies (ΔSCF), without and with a whole core hole. Its electron leaves the cell, the valence electrons relax, and the atoms and the other core electrons are held. The hole has no spin, and there is no spin–orbit coupling. Such an energy holds a constant of the PAW file, so only its shift is given, from a reference in the same supercell. Our own code aligns each cell with the perfect one by its far atoms' core levels, and takes out the potential of a charged defect's images, as Kumagai and Oba's point charges (Phys. Rev. B 89, 195205) in the crystal's calculated static permittivity. Bader charges are from critic2, with the smooth valence density summed in the whole density's basins, so they can differ from all-electron ones. The warm-ups start from neutral atoms' density, which in a charged cell draws a harmless warning from VASP's mixer (BRMIX).", "definitions": "A positive shift is to a higher binding energy. It's that between two peaks of one sample, with one Fermi level, in the limit of few defects. A defect that moves the Fermi level also moves all the peaks together, which isn't counted. A charged defect's own potential is counted, with no screening by free carriers or by a nearby defect of the other sign. The initial-state part is from the Kohn–Sham core level in the ground state, and the screening part is the rest, which is negative where the electrons screen the hole better than at the reference. The final state is the one that an SCF with a closed shell reached, and there are no satellites, widths or intensities. Few atoms lie beside a dilute defect, so a shift doesn't show that its peak could be seen. A small v is a vacancy.", "lab_check": "This method missed its lab check, whose mark was a mean miss of 25%. On 36 shifts of a host's atom with one or two known bonds changed, r²SCAN's mean miss was 0.63 eV, or 56% of the measured shifts' mean size (59% in HSE06 and 52% in PBEsol). Of the 34 that were measured at 0.3 eV or more, it gave 33 the right sign and 1 almost no shift, but it gave the smaller shift of Si–H in silicon the wrong sign. All are lines of O, C, Si, Ge or As, so no metal's line was checked, and none was measured at a lone defect in a bulk crystal. They are of the same bond at a surface, at an interface or in a film, where its strain, screening and charge differ. Our shift was too large in 13 of the 14 where our defect was charged (mostly O–H), and too small in 15 of the 22 where it was neutral. On 6 shifts between two forms of a guest, mostly in heavily doped or implanted samples, r²SCAN's mean miss was 2.55 eV (89%), with every sign right. Most of that miss is from two shifts in SiO₂ between forms of opposite charge, which it made about 2.5 times too large.", "known_error": "In our tests in r²SCAN, a cell about twice as large moved 35 shifts at 16 charged defects by a mean 0.02 eV (1.5% of their mean size) and at most 0.08, and 12 shifts at 6 neutral ones by a mean 0.04 eV (6%) and at most 0.15, at a deep defect in silicon. A cutoff of 600 eV with harder PAW files for the light elements moved 20 shifts by a mean 0.01 eV (0.7%). Like atoms' core levels in the perfect cells differ by up to 0.04 eV, and mostly by under 0.01, so a shift of under 0.1 eV means little. Searching 61 defects again, with three times the random moves, found a lower state at 7 of their 183 stable charges (4%).", "notes": ["In our test on one pair of gas molecules, the frozen core of this PAW file for B made the B 1s shift 7% larger than all-electron ΔSCF's in PySCF."], "lines": [{"line": "B 1s", "atom": "B1", "which": "the defect's own B", "neighbours_in_r²SCAN": "4 N at 1.62 to 1.69 Å", "Bader_charge_in_r²SCAN_e": 2.18, "against": "the line of B_Ga(0) in the same crystal", "shift_eV": {"r²SCAN": -0.05, "HSE06": -0.05, "PBEsol": -0.05}, "agreement_between_methods": "The three methods agree that it's within 0.1 eV of zero. They span 0.00 eV.", "parts_in_r²SCAN_eV": {"initial_state": -0.07, "screening": 0.02}, "alignment_and_images_included_in_r²SCAN_eV": 0.08, "reference_sites_in_r²SCAN": [{"neighbours": "4 N at 1.66 to 1.68 Å", "Bader_charge_e": 2.17}]}, {"line": "In 3d", "atom": "In2", "which": "the defect's own In", "neighbours_in_r²SCAN": "4 N at 2.10 to 2.14 Å", "Bader_charge_in_r²SCAN_e": 1.54, "against": "the line of In_Ga(0) in the same crystal", "shift_eV": {"r²SCAN": 0.06, "HSE06": 0.06, "PBEsol": 0.05}, "agreement_between_methods": "The three methods agree that it's within 0.1 eV of zero. They span 0.01 eV.", "parts_in_r²SCAN_eV": {"initial_state": 0.07, "screening": -0.01}, "alignment_and_images_included_in_r²SCAN_eV": -0.06, "reference_sites_in_r²SCAN": [{"neighbours": "4 N at 2.10 to 2.11 Å", "Bader_charge_e": 1.55}]}, {"line": "N 1s", "atom": "N3", "which": "the N whose bonds the defect changes most, or one of several such, which is on or near a site of its own, 1.6 Å from the nearest part of the defect", "neighbours_in_r²SCAN": "1 B at 1.62 Å, 2 Ga at 1.98 to 1.99 Å and 1 In at 2.14 Å", "Bader_charge_in_r²SCAN_e": -1.73, "against": "the line of N in the perfect crystal", "shift_eV": {"r²SCAN": 0.05, "HSE06": 0.06, "PBEsol": 0.05}, "agreement_between_methods": "The three methods agree that it's within 0.1 eV of zero. They span 0.01 eV.", "parts_in_r²SCAN_eV": {"initial_state": 0.09, "screening": -0.04}, "alignment_and_images_included_in_r²SCAN_eV": 0.02, "reference_sites_in_r²SCAN": [{"neighbours": "4 Ga at 1.95 Å", "Bader_charge_e": -1.61}]}], "structure_in_r²SCAN": {"shape": "One B lies on a 4-fold site of Ga, with 4 N at 1.62 to 1.69 Å. One In lies on a 4-fold site of Ga, with 4 N at 2.10 to 2.14 Å. Those two atoms are 3.15 Å apart.", "largest_force_eV_per_Å": 0.02, "triplet_above_the_closed_shell_at_this_structure_and_k_point_eV": 3.1, "nearest_and_most_shifted_atoms": {"columns": "atom, x, y and z (Å from the defect's middle), Bader charge (e), and initial-state shift (eV; B 1s, Ga 2p, In 3d and N 1s) from its own site in the perfect crystal, or for one of the defect's own atoms from its reference", "rows": ["B1 -0.794 -1.358 0.002 +2.18 -0.07", "In2 0.794 1.358 -0.002 +1.54 +0.07", "N3 -0.877 0.153 -0.578 -1.73 +0.09", "N4 -2.127 -2.159 -0.530 -1.73 +0.18", "N5 0.601 -2.122 -0.537 -1.72 +0.24", "N6 -0.760 -1.336 1.694 -1.71 +0.19", "N7 2.559 0.433 -0.673 -1.60 -0.20", "N8 0.840 1.421 2.112 -1.60 -0.14", "N9 0.831 3.371 -0.667 -1.60 -0.08", "Ga10 -3.861 -1.332 0.020 +1.60 +0.09", "Ga11 -2.300 -2.239 -2.521 +1.60 +0.09", "Ga12 -2.310 -2.240 2.539 +1.60 +0.06", "Ga13 -2.293 -4.054 0.027 +1.60 +0.05", "Ga14 0.786 -4.031 0.020 +1.60 +0.08", "Ga15 0.791 -2.232 -2.525 +1.60 +0.07", "Ga16 -2.355 1.333 0.022 +1.60 +0.09", "N17 0.819 1.404 -3.162 -1.62 +0.14", "N18 -0.756 -1.355 -3.262 -1.61 -0.14", "N19 -2.312 3.199 -0.617 -1.61 +0.12"]}, "references": {"B_Ga(0)": "One B lies on a 4-fold site of Ga, with 4 N at 1.66 to 1.68 Å.", "In_Ga(0)": "One In lies on a 4-fold site of Ga, with 4 N at 2.10 to 2.11 Å."}, "primitive_cell_Å": ["3.1839 0.0000 0.0000", "-1.5920 2.7574 0.0000", "0.0000 0.0000 5.1846"], "supercell_matrix": [[3, -1, 1], [-2, -3, 2], [1, -2, -2]], "nearest_image_Å": 12.6}, "run_times": ["r²SCAN relaxation in VASP, with core levels and a triplet's single point, 3 runs (156 atoms): 724 to 978 s each on 16 vCPUs (AMD EPYC, Intel Xeon).", "r²SCAN relaxation of the perfect cell in VASP, with core levels (156 atoms): 701 s on 16 vCPUs (AMD EPYC).", "r²SCAN single point in VASP, and its Bader charges in critic2, 4 runs (156 atoms): 422 to 644 s each on 16 vCPUs (AMD EPYC).", "r²SCAN single points without a core hole and with each, in VASP, from a semilocal warm-up, 4 runs (156 atoms): 958 to 2,729 s each on 16 vCPUs (AMD EPYC, Intel Xeon).", "HSE06 single point without a core hole, in VASP, from a semilocal warm-up, 4 runs (156 atoms): 2,258 to 3,034 s each on 16 vCPUs (AMD EPYC, Intel Xeon).", "HSE06 single point with a core hole, in VASP, from a semilocal warm-up, 6 runs (156 atoms): 1,786 to 3,708 s each on 16 vCPUs (AMD EPYC, Intel Xeon).", "PBEsol single points without a core hole and with each, in VASP, from a semilocal warm-up, 4 runs (156 atoms): 486 to 2,122 s each on 16 vCPUs (AMD EPYC).", "PBEsol single point without a core hole, in VASP, from a semilocal warm-up (156 atoms): 181 s on 16 vCPUs (Intel Xeon)."]}